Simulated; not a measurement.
{"formula": "MgTi4Te8", "space_group": "R-3m", "property": "orbital make-up of the electronic states", "method": {"name": "r²SCAN+rVV10, with Löwdin's projections of the states", "program": "our DFT code", "known_error": "In our tests on 61 crystals, our DFT code and VASP agreed within 0.05 eV on a centre and 1 point on a share nine times in ten, but another choice of orbitals often changes a share by 10 to 60% of itself, and typically moves a centre by 0.1 eV, or by 0.3 for an early metal's d and 0.7 for a metal's p."}, "notes": ["Our DFT code projects the states on free atoms' orbitals, made orthogonal by Löwdin's method, and our own script averages over energy, so counts and shares are approximate.", "A shell's centre is the mean energy of the middle 80% of its filled states, over all its element's atoms, and its marks are the means around their 10% and 90% points. Its count includes its share of the bonds, so a formally empty shell has one too.", "Energies are from the Fermi level, and states are counted down to −17 eV. A shell may have gaps between its marks, so its centre is a mean and needn't be a level. Weight in a distant band can pull a mark far out, and the centre too.", "Densities of states are of both spins, and are converged to about 5%, except beside narrow peaks and in dips. Those at the Fermi level are averaged over about 0.1 eV, so beside a steep edge they take in its tail.", "The rest of the states lies in shells that aren't named, such as most elements' outer s, or in no orbital, as between the atoms. Most metals' empty p shells aren't projected on, so their neighbours' counts and shares take in part of that weight.", "These states are calculated without spin–orbit coupling, which would split Te 5p.", "The remaining notes are on the crystal's structure and ground state.", "r²SCAN+rVV10 can give a metal moments that are too large, or that the real one lacks, and can choose the wrong order."], "caution": "The crystal's structure or ground state is in some doubt; see the notes after the results.", "structure": {"cell": {"a": 7.68, "c": 21.069}, "sites": [["Mg", "3a", 0, 0, 0], ["Ti", "3b", 0, 0, 0.5], ["Ti", "9d", 0.5, 0, 0.5], ["Te", "6c", 0, 0, 0.2466], ["Te", "18h", 0.1653, 0.8347, 0.5802]], "relaxed_in": "r²SCAN+rVV10", "starting_structure": "a calculated one from the Alexandria database"}, "values": {"filled_shells": {"Ti 3d": {"electrons_per_atom": 2.8, "centre_eV": -2.3, "lower_mark_eV": -5.7, "upper_mark_eV": -0.3}, "Te 5s": {"electrons_per_atom": 1.8, "centre_eV": -11.42, "lower_mark_eV": -12.2, "upper_mark_eV": -9.2}, "Te 5p": {"electrons_per_atom": 4.5, "centre_eV": -3.03, "lower_mark_eV": -4.8, "upper_mark_eV": -1.4}}, "states_at_the_fermi_level_per_eV_per_atom": 0.51, "mean_states_per_eV_per_atom_in_ranges_from_the_fermi_level": {"−1.5 to 0 eV": 0.38, "−0.3 to 0 eV": 0.4, "0 to 0.3 eV": 0.56, "0 to 1.5 eV": 0.99}, "shares_at_the_fermi_level_percent": {"Ti 3d": 79, "Te 5p": 15, "Te 5s": 1, "the rest": 4}, "states_at_the_fermi_level_per_eV_per_atom_of_its_element": {"Ti 3d": 1.32, "Te 5s": 0.007, "Te 5p": 0.13}}, "ground_state": {"method": "r²SCAN+rVV10", "program": "our DFT code", "energy_above_hull_meV_per_atom": 48, "magnetic_order": "ferromagnetic", "kind_of_order_is_decided_in_this_method": false}, "notes_on_the_results": {"notes": ["Within 1.5 eV of the Fermi level the density of states, per eV and atom and averaged over about 0.1 eV, is highest (1.58) at +0.75 eV. Within 1.5 eV of the Fermi level it is lowest (0.24) at −0.70 eV.", "The remaining notes are on the crystal's structure and ground state.", "The magnetic order is undecided, since the lowest states are too close to rank with confidence."]}, "run_times": {"this_property": ["Our DFT code, r²SCAN+rVV10 single point with density of states (13 atoms, 6×6×6 k-mesh, 11×11×11 k-mesh for the density of states, spin-polarised): 89 s on 16 vCPUs (AMD EPYC)."]}}